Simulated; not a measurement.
{"formula": "Mg4CdS5", "space_group": "I-4m2", "property": "point defect", "of": {"defect": "interstitial S"}, "method": {"name": "HSE06 supercell at one k-point, with the atoms held where r²SCAN left them after a search in PBEsol, and corrected for its size", "program": "VASP 6.6.1, with our DFT code for the band gap and the permittivities, and pydefect 0.10.1 for the correction", "known_error": "This sort of defect wasn't checked systematically, but donors' levels deeper than 0.1 eV were 0.3 eV from measured ones on average, and anion vacancies' 0.5 eV."}, "notes": ["Charges from +4 to −2 were calculated, in a supercell of 90 atoms whose images lie 12.1 Å apart. There, at one mean-value k-point, away from Γ, VASP relaxed 25 defect structures with PBEsol, and then, with r²SCAN, the best at each charge that the defect held. A relaxation stops, often at its first step in the second functional, once it is predicted to gain under 4 meV more in the first or 8 meV in the second, and that gain is counted. One that runs out of steps may have up to 50 meV left. The size correction (after Kumagai and Oba) uses a static permittivity of 6.7 to 6.8 by axis.", "VASP then ran HSE06 on six of the defect's structures and on the perfect cell, with the atoms held. Those are the states that were stable in r²SCAN or might become so, and the hybrid hasn't tested any other charge. The valence-band top is the perfect cell's highest level, moved by r²SCAN's step from its k-point to the true top, and the gap of 3.7 eV is HSE06's by our DFT code.", "Each charge's spin was chosen at a k-point that splits degenerate levels, and in PBEsol unless another came close there, so a higher one may be the true one. Only its likeliest places were calculated, so a lower one may have been missed. Only the nearest neighbours are listed, so longer bonds may be left out.", "The remaining notes are on the crystal's structure and ground state.", "The gap in r²SCAN is typically 20 to 30% too narrow, by our tests."], "caution": "Some of these results are doubtful; see the notes after them.", "structure": {"cell": {"a": 4.037, "c": 28.479}, "sites": [["Mg", "4e", 0, 0, 0.2009], ["Mg", "4e", 0, 0, 0.3974], ["Cd", "2a", 0, 0, 0], ["S", "2c", 0, 0.5, 0.25], ["S", "4f", 0, 0.5, 0.054], ["S", "4f", 0, 0.5, 0.6518]], "relaxed_in": "r²SCAN", "starting_structure": "a calculated one, made by putting other elements into a structure from the Materials Project or the Crystallography Open Database and relaxing it with the learned potential PET-OMat"}, "values": {"host_band_gap_eV": 3.74, "stable_charges": [2, 1, 0, -2], "transition_levels": [{"charges": "+2/+1", "above_valence_band_eV": 0.4, "below_conduction_band_eV": 3.34}, {"charges": "+1/0", "above_valence_band_eV": 0.61, "below_conduction_band_eV": 3.13}, {"charges": "0/-2", "above_valence_band_eV": 3.46, "below_conduction_band_eV": 0.28}]}, "ground_state": {"method": "r²SCAN", "program": "our DFT code", "energy_above_hull_meV_per_atom": 27, "magnetic_order": "none"}, "notes_on_the_results": {"notes": ["As the Fermi level rises through the gap, the defect's charge goes from +2 to +1, then 0, then −2. (+2/+1) lies 0.40 eV above the valence-band top and 3.34 eV below the conduction-band bottom. (+1/0) lies 0.61 eV above the valence-band top and 3.13 eV below the conduction-band bottom. (0/−2) lies 3.46 eV above the valence-band top and 0.28 eV below the conduction-band bottom. It takes more than one electron at once (negative U), and there the charge −1 lies 0.66 eV higher.", "Counting from the valence-band top, the study from r²SCAN's energies, in the same gap, has (+2/+1) at 0.19 eV; (+1/0) at 0.72 eV; (0/−2) at 3.39 eV.", "At a charge of −2, it has 2 Mg at 2.37 Å and 2 Cd at 2.43 Å. At a charge of 0, it has 1 S at 2.11 Å and 1 Cd at 2.50 Å, and one S atom has moved 1.1 Å away from it. At a charge of +1, with one unpaired electron and 69% of the atoms' spin on two S, it has 1 S at 2.03 Å, and one S atom has moved 1.0 Å away from it. At a charge of +2, it has 2 S at 2.10 Å, and one Cd atom has moved 0.7 Å away from it.", "That near the conduction-band bottom, and at so high a charge, (0/−2) may not lie in the gap at all, given the error of the correction for the cell's size.", "In r²SCAN another spin lay about as low at a charge of +2. The hybrid wasn't run with that spin, so such a charge may be more stable than it seems here.", "The charge +1 is stable by only 0.10 eV, which is within this method's error, so it may not be stable at all. HSE06 often makes so wide a gap too narrow, by a few tenths of an eV or, in the widest, by over 2 eV, so levels may lie further from one edge or both than is given, and one just inside the true gap may be missed.", "The remaining notes are on the crystal's structure and ground state.", "Another structure of this formula, one from Alexandria in space group P3m1, lies 6 meV per atom below the crystal."]}, "run_times": {"this_property": ["Our DFT code, r²SCAN single point (10 atoms, 49 k-points): 7 s on 4 vCPUs (AMD EPYC).", "Our DFT code, HSE06 single point (10 atoms, 25 k-points): 17 s on 16 vCPUs (AMD EPYC).", "Our DFT code, r²SCAN single point with band energies (10 atoms, 81 k-points, bands at 4 k-points): 8 s on 4 vCPUs (AMD EPYC).", "Our DFT code, r²SCAN DFPT Γ-point phonons, permittivity and Born charges with their ground state (10 atoms, 49 k-points, further k-points of its own for the field's response): 24 s on 16 vCPUs (AMD EPYC).", "pydefect, finite-size charge corrections, 32 runs: 2 to 4 s each on 4 vCPUs, summing to 83 s.", "Its runs, timed or not, include those on the perfect crystal, and the semilocal search for the defect's structures."]}}